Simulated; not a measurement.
{"formula": "IrSe2", "space_group": "Pnma", "property": "the band gap as a Kohn–Sham gap plus an explicit derivative discontinuity", "method": {"name": "the GLLB-SC potential, starting from the crystal as relaxed in r²SCAN", "program": "GPAW 26.7.0", "run_in": "GLLB-SC", "in_general": "Kuisma and colleagues' potential (2010) models exact exchange, and jumps when an electron is added. It runs self-consistently on the ground state's structure, in any antiferromagnetic order, without spin–orbit coupling. Against measured gaps (Tran and Blaha's list, 2017), at measured cells, ours err by 0.35 eV without bias for 29 common s–p semiconductors. They average 0.8 eV too high for 19 wide-gap insulators, and 0.9 too low for four copper(I) compounds. GPAW gives the levels and the discontinuity, and our own scripts find the band edges. Any check in JDFTx uses pseudopotentials from an atomic solver of our own, since it can't read GPAW's files."}, "values": {"band_gap_in_GLLB-SC_in_eV": 0.22, "excess_of_the_least_direct_gap_over_the_band_gap_in_GLLB-SC_in_eV": 0.53}, "structure": {"cell": {"a": 21.147, "b": 3.762, "c": 5.98}, "sites": [["Ir", "4c", 0.0764, 0.25, 0.0692], ["Ir", "4c", 0.3048, 0.25, 0.057], ["Se", "4c", 0.1223, 0.25, 0.4501], ["Se", "4c", 0.2617, 0.25, 0.6814], ["Se", "4c", 0.3614, 0.25, 0.4264], ["Se", "4c", 0.491, 0.25, 0.7236]], "relaxed_in": "r²SCAN", "starting_structure": "a measured one from the Crystallography Open Database"}, "notes_on_the_results": {"notes": ["Band gap in GLLB-SC, by GPAW, on the structure that r²SCAN gave: 0.22 eV, indirect, from a point near k = (0, 0.15, 0) to the zone-boundary point k = (0, 0.5, 0.5). The least direct gap is 0.75 eV, at a point near k = (0, 0, 0.14). Here k is in the reciprocal axes of the conventional cell.", "The Kohn–Sham levels lie 0.16 eV apart, and the derivative discontinuity raises the empty ones by 0.06 eV.", "Band gap in r²SCAN itself, by our DFT code in the ground state: 0.24 eV, indirect, from a point near k = (0, 0.15, 0.05) to the zone-boundary point k = (0, 0.5, 0.5)."]}, "run_times": {"this_calculation": ["GPAW, GLLB-SC ground state and band-edge search (24 atoms, 40 k-points): 27 min on 16 vCPUs (AMD EPYC)."]}}